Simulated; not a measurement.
{"formula": "Y8Bi3Sb3", "space_group": "C2", "property": "relaxed structure and formation energy", "method": {"name": "r²SCAN+rVV10", "program": "our DFT code", "known_error": "On compounds with a large volume per atom in our tests, it missed measured formation enthalpies by 0.06 eV per atom and volumes by 1.7% on average. Its competing phases and elements may have used any of our builds. Put on one zero, their energies agreed within 0.13 meV per atom in nine of ten, but about one magnetic run in fifty ended in another state."}, "notes": ["A learned potential took the relaxation's first steps, and DFT finished it. No distortion of lower symmetry was looked for, except any that an order of spins or orbitals brings, so the crystal may be unstable against one.", "The values with spin–orbit coupling rest on a further run, with no atom moved and the spins started along c. All the others leave it out. In our tests on six compounds, our DFT code and VASP differed by 0.01 eV per atom on average in the coupling's effect on the formation energy.", "The hull is built from a list of measured and predicted phases of these elements, in the same method. Most of those were relaxed by a learned potential and then loosely by DFT, which in a few left the potential's cell as it was.", "In our tests the cohesive energies of 22 transition metals missed by 0.4 eV per atom on average, and a compound carries its elements' errors in proportion.", "Without spin–orbit coupling, which lowers free atoms of Tl, Pb, Bi and Po, the cohesive energy is too high.", "The states at the Fermi level are averaged over about 0.1 eV.", "A label such as Y1 counts that element's sites, in the structure's order.", "The formation energy is relative to hcp Y (ferromagnetic in r²SCAN+rVV10, unlike the real metal; the moments lower that metal by about 40 meV per Y atom), rhombohedral Bi and rhombohedral Sb.", "Our list of phases has no other structure of this formula, so none was compared.", "r²SCAN+rVV10 can give a metal moments that are too large, or that the real one lacks, and can choose the wrong order."], "structure": {"cell": {"a": 13.116, "b": 9.271, "c": 9.261, "beta": 134.89}, "sites": [["Y", "4c", 0.0754, 0, 0.3988], ["Y", "4c", 0.0762, 0.3556, 0.2574], ["Y", "4c", 0.1727, 0.6014, 0.7425], ["Y", "4c", 0.1774, 0.7493, 0.1068], ["Bi", "2a", 0, 0.0539, 0], ["Bi", "4c", 0.2493, 0.4252, 0.1231], ["Sb", "2b", 0, 0.2996, 0.5], ["Sb", "4c", 0.124, 0.6779, 0.3734]], "relaxed_in": "r²SCAN+rVV10", "before_relaxation": {"source": "a guess, made by putting other elements into another crystal's structure, and relaxing or resizing it with learned potentials", "space_group": "C2", "cell": {"a": 13.09, "b": 9.255, "c": 9.244, "beta": 134.87}, "sites": [["Y", "4c", 0.0721, 0, 0.3944], ["Y", "4c", 0.0739, 0.359, 0.2563], ["Y", "4c", 0.1756, 0.6058, 0.7443], ["Y", "4c", 0.1801, 0.75, 0.1109], ["Bi", "2a", 0, 0.0549, 0], ["Bi", "4c", 0.249, 0.428, 0.1233], ["Sb", "2b", 0, 0.3033, 0.5], ["Sb", "4c", 0.1249, 0.6795, 0.3745]]}}, "values": {"formation_energy_eV_per_atom": -1.081, "energy_above_hull_meV_per_atom": 46, "cohesive_energy_eV_per_atom": 4.71, "band_gap_eV": 0.0, "states_at_fermi_level_per_eV_per_atom": 0.47, "unenhanced_sommerfeld_coefficient_mJ_per_K2_per_mol_of_atoms": 1.12, "density_g_per_cm3": 7.09, "volume_Å3_per_atom": 28.5, "magnetic_order": "ferromagnetic", "kind_of_order_is_decided_in_this_method": true, "net_moment_μB_per_formula_unit": 5.54, "formation_energy_with_spin_orbit_eV_per_atom": -1.068, "band_gap_with_spin_orbit_eV": 0.0, "states_at_fermi_level_with_spin_orbit_per_eV_per_atom": 0.47, "dimensions_of_bonding": 3, "is_polar": true, "nearest_neighbours_Å": {"Y–Sb": 3.08, "Y–Bi": 3.12}, "neighbours": {"Y1 and Y3": "3 Sb at 3.08 to 3.31 Å, 3 Bi at 3.12 to 3.33 Å and 3 Y at 3.46 to 3.60 Å", "Y2 and Y4": "3 Sb at 3.08 to 3.32 Å, 3 Bi at 3.12 to 3.34 Å and 3 Y at 3.50 to 3.64 Å", "Bi1 and Bi2": "8 Y at 3.12 to 3.34 Å", "Sb1 and Sb2": "8 Y at 3.08 to 3.32 Å"}, "lowest_mixture_of_other_formulas": [{"formula": "Y5Sb3", "space_group": "P6_3/mcm", "share_of_atoms": 0.571, "formation_energy_eV_per_atom": -1.117, "structure_is_from": "the Materials Project"}, {"formula": "YBi", "space_group": "Fm-3m", "share_of_atoms": 0.429, "formation_energy_eV_per_atom": -1.141, "structure_is_from": "the Materials Project"}], "energy_above_that_mixture_meV_per_atom": 46}, "notes_on_the_results": {"notes": ["The relaxed crystal is itself among the listed phases, one built by analogy with a form of La₈Bi₃Sb₃."]}, "run_times": {"relaxation_and_ground_state": ["The learned potential PET-MAD, first guess at the structure, which DFT may not use (14 atoms): 17 s on 4 vCPUs (AMD EPYC).", "Our DFT code, r²SCAN+rVV10 single point (14 atoms, 3×3×3 k-mesh, spin-polarised): 41 s on 4 vCPUs (AMD EPYC).", "Our DFT code, r²SCAN+rVV10 single point, 36 runs: from 16 s (14 atoms, 105 k-points, spin-polarised, light settings) to 2.9 min (28 atoms, 48 k-points, spin-polarised, light settings) on 16 vCPUs, summing to 48 min.", "Our DFT code, r²SCAN+rVV10 relaxation, 2 runs (spin-polarised, 5 steps): 90 s (14 atoms, 105 k-points) and 2.1 min (28 atoms, 48 k-points) on 16 vCPUs.", "Our DFT code, r²SCAN+rVV10 single point, 8 runs (14 atoms, 105 k-points, spin-polarised, light settings): 4.0 to 11 min each on 16 vCPUs, summing to 55 min.", "Our DFT code, r²SCAN+rVV10 single point with band energies, 2 runs (14 atoms, 6×6×6 k-mesh, spin-polarised): 87 s (bands at 5 k-points) and 1.9 min (bands at 171 k-points) on 16 vCPUs (Intel Xeon).", "Our DFT code, r²SCAN+rVV10 single point with density of states (14 atoms, 60 k-points, 480-point k-mesh for the density of states, spin-polarised): 81 s on 16 vCPUs (Intel Xeon).", "Our DFT code, r²SCAN+rVV10+SOC single point with density of states (14 atoms, 60 k-points, 480-point k-mesh for the density of states): 5.5 min on 16 vCPUs (Intel Xeon).", "Together these used 31 vCPU-hours."]}}